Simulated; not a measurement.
{"formula": "La2MgGa7", "space_group": "P-4m2", "property": "surface energy and work function", "of": {"face": "(1 1 2)", "termination": "2 Ga, with La2MgGa3 at 0.62 Å beneath it as cut"}, "method": {"name": "r²SCAN on a slab", "program": "dft", "known_error": "In our r²SCAN tests, work functions were 0.2 eV too low on average and up to 0.7 (37 faces of 16 crystals), and five elements' mean surface energies within 21% of measurement; compounds' are untested."}, "notes": ["The surface stress is rough: in our test on one face of a metal, it went from 0.8 to 1.9 N/m with the mesh and the thickness.", "The cut breaks 18.1 La–Ga (3.33 to 3.55 Å), 10.4 Ga–Ga (2.59 to 3.11 Å), 5.2 Mg–Ga (2.68 to 3.11 Å) and 2.6 La–Mg (3.55 Å) bonds per nm², for the two new faces together.", "The slab is bare and stoichiometric. A learned potential (PET-OMat) chose its cut and starting positions, from which r²SCAN relaxed it. A reconstruction may have been missed, and no other thickness was tried."], "structure": {"cell": {"a": 4.391, "c": 10.779}, "sites": [["La", "2g", 0, 0.5, 0.2591], ["Mg", "1a", 0, 0, 0], ["Ga", "1b", 0.5, 0.5, 0], ["Ga", "1c", 0.5, 0.5, 0.5], ["Ga", "1d", 0, 0, 0.5], ["Ga", "2g", 0, 0.5, 0.6281], ["Ga", "2g", 0, 0.5, 0.8582]], "relaxed_in": "r²SCAN", "starting_structure": "a calculated one from the Alexandria database", "slab": {"atoms": 40, "thickness_A": 10.8, "surface_cell": {"a": 6.21, "b": 12.44, "gamma": 90.0}}}, "values": {"surface_energy_J_per_m2": 0.69, "work_function_eV": 3.98, "tensile_surface_stress_averaged_over_directions_N_per_m": 2.4, "outer_atoms_move_out_from_slab_middle_A": {"Ga": -0.02}}, "ground_state": {"method": "r²SCAN", "program": "dft", "energy_above_hull_meV_per_atom": 21, "magnetic_order": "none"}, "run_times": {"this_property": ["The learned potential PET-OMat, first guess at the structure, which DFT may not use (10 atoms): 9 s on 4 vCPUs (AMD EPYC).", "The learned potential PET-OMat, screening and relaxations of candidate slabs, 3 runs (at most 112 atoms): from 39 s (1 face) to 4.8 min (13 faces) on 16 vCPUs (AMD EPYC), summing to 6.3 min.", "r²SCAN relaxation in a fixed cell, 4 runs (cell with vacuum): from 36 s (20 atoms, 45 k-points, 5 steps) to 2.9 min (30 atoms, 36 k-points, 5 steps) on 16 vCPUs (Intel Xeon), summing to 5.4 min.", "r²SCAN single point, 7 runs: from 29 s (10 atoms, 1,170 k-points) to 1.7 min (10 atoms, 1,125 k-points) on 16 vCPUs, summing to 6.7 min.", "Together these used 4.9 vCPU-hours.", "These runs were for 4 cuts of its faces together."]}}